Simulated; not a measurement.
{"formula": "CoInTiS3", "space_group": "P2_1/m", "property": "band gap", "method": {"name": "HSE06, without phonons or spin–orbit coupling", "program": "dft", "known_error": "In our tests on 44 magnetic insulators of 3d metals, HSE06 missed the measured gap, mostly an edge of absorption, by 0.7 eV on average, and was usually too wide."}, "notes": ["HSE06's band edges were sought on its k-mesh, at points where the ground state's bands lie at or near their edges, and where its own levels pointed to a narrower gap. So a place that symmetry doesn't fix is usually taken from those bands, and is only rough.", "HSE06 can open a false gap in a magnetic chalcogenide, pnictide or intermetallic compound of V, Cr, Fe, Co or Ni that is really a metal, or make a real gap far too wide: in one of our tests three times the measured one.", "HSE06 with spin–orbit coupling isn't set up here for magnets.", "Spin–orbit coupling, which is left out, may change this gap.", "Coordinates of k are in the reciprocal axes of the conventional cell.", "The remaining notes are on the crystal's structure and ground state.", "A non-collinear magnetic order, of which none was calculated, may be lower.", "r²SCAN's large moments can open a gap in a chalcogenide or pnictide of Fe, Co or Ni that is really a metal, as FeSe is, though a real gap may also be over twice as wide.", "r²SCAN can choose the wrong magnetic order, or give one to a crystal that really has none.", "r²SCAN puts the magnetic metals Cr, Fe and Co too low in energy beside many of their compounds, so this crystal's energy above the hull may be too high."], "caution": "The crystal's structure or ground state is in some doubt; see the notes after the results.", "values": {"band_gap_eV": 1.12, "gap_type": "indirect", "valence_top_at": "zone-boundary point k = (0.5, 0, −0.5)", "conduction_bottom_at": "near k = (0.27, 0, 0.1)", "least_direct_gap_eV": 1.18, "least_direct_gap_at": "near k = (0.33, 0, −0.03)", "band_gap_with_spin_orbit_eV": null}, "structure": {"cell": {"a": 7.755, "b": 3.497, "c": 10.031, "beta": 115.28}, "sites": [["Co", "2e", 0.0627, 0.25, 0.1158], ["In", "2e", 0.3269, 0.25, 0.7814], ["Ti", "2e", 0.7115, 0.25, 0.6643], ["S", "2e", 0.0783, 0.25, 0.3425], ["S", "2e", 0.5457, 0.25, 0.3847], ["S", "2e", 0.7686, 0.25, 0.9173]], "relaxed_in": "r²SCAN", "starting_structure": "a calculated one from the Alexandria database"}, "ground_state": {"method": "r²SCAN", "program": "dft", "energy_above_hull_meV_per_atom": 73, "band_gap_eV": 0.55, "magnetic_order": "antiferromagnetic"}, "notes_on_the_results": {"notes": ["The remaining notes are on the crystal's structure and ground state.", "The crystal's relaxation moved far from the starting structure."]}, "run_times": {"this_property": ["HSE06 single point with band energies (12 atoms, 30 k-points, bands at 10 k-points, spin-polarised): 1.7 min on 16 vCPUs (AMD EPYC)."]}}